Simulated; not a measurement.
{"formula": "FeSb2O4", "space_group": "P4_2/mbc", "property": "formation and cohesive energy", "units": {"formation energy": "eV per atom", "cohesive energy": "eV per atom"}, "notes": ["The measured volume is a single paper's, mostly at room temperature, and other papers' can differ from it by 1 or 2%.", "These energies are for 0 K, without zero-point motion, and without spin–orbit coupling unless their method names it.", "The starting structure is a measured one from the Crystallography Open Database, with 28 atoms in the primitive cell.", "The ground states with a U are in r²SCAN+U (U = 2.5 eV on Fe) and PBE+U (U = 3.5 eV on Fe).", "Each ground state has the lowest of a few collinear magnetic orders, which needn't be the real crystal's.", "A method without structure_from relaxed the crystal itself. Its time sums all of its runs on this crystal, with any search of magnetic orders. A method with structure_from starts from that ground state, whose runs its time leaves out, and so does one with relaxed_again_from, which then relaxes the crystal by its own method. Runs on elements and free atoms, which many crystals share, are mostly left out too. Machines differ, so like runs' times can differ severalfold. K-points are counted before symmetry."], "notes_on_several_methods": [{"methods": ["LDA", "BLYP", "PBEsol", "rev-vdW-DF2", "rVV10", "vdW-DF-cx", "vdW-DF2", "vdW-DF3-opt2", "revTPSS", "r²SCAN+rVV10", "r²SCAN+rVV10, corrected for spin–orbit coupling"], "note": "The ground state's runs didn't search the filling of the open d or f shell, so a state of lower energy, perhaps with a gap, may have been missed."}], "caution": "Some of these results are doubtful; see the notes after them.", "calculated": {"the local density approximation": [{"method": "LDA", "program": "our DFT code", "notes": ["Its PAW files were made for PBE, and in tests two programs' LDA formation energies typically differed by 0.01 eV per atom, and by 0.02 in oxides."], "values": {"formation energy": -1.384}, "volume_above_measured_percent": -18.5, "magnetic_order": "ferromagnetic, undecided", "vCPU_hours": 4.2, "longest_run": "Our DFT code, LDA relaxation (28 atoms, 175 k-points, spin-polarised, 8 steps): 3.3 min on 16 vCPUs (AMD EPYC)"}], "GGAs": [{"method": "BLYP", "program": "our DFT code", "values": {"formation energy": -1.222}, "volume_above_measured_percent": 10.7, "magnetic_order": "antiferromagnetic", "vCPU_hours": 2.7, "longest_run": "Our DFT code, BLYP relaxation (56 atoms, 36 k-points, spin-polarised, 8 steps): 1.8 min on 16 vCPUs (AMD EPYC)"}, {"method": "PBE", "program": "our DFT code", "values": {"formation energy": -1.162}, "volume_above_measured_percent": 3.3, "magnetic_order": "antiferromagnetic", "vCPU_hours": 5.4, "longest_run": "Our DFT code, PBE relaxation (56 atoms, 54 k-points, spin-polarised, 9 steps): 2.7 min on 16 vCPUs (AMD EPYC)"}, {"method": "PBEsol", "program": "our DFT code", "values": {"formation energy": -1.193}, "volume_above_measured_percent": -4.7, "magnetic_order": "antiferromagnetic", "vCPU_hours": 7.1, "longest_run": "Our DFT code, PBEsol relaxation (56 atoms, 54 k-points, spin-polarised, 10 steps): 3.8 min on 16 vCPUs (Intel Xeon)", "notes_on_the_results": {"notes": ["Its formation energy is from hcp Fe (space group P6_3/mmc, antiferromagnetic in PBEsol, unlike the real metal; PBEsol puts this form 37 meV per atom lower than bcc Fe), rhombohedral Sb (space group R-3m) and O₂ molecules."]}}, {"method": "revPBE", "program": "our DFT code", "values": {"formation energy": -1.056}, "volume_above_measured_percent": 7.9, "magnetic_order": "antiferromagnetic", "vCPU_hours": 5.1, "longest_run": "Our DFT code, revPBE single point with band energies (28 atoms, 90 k-points, bands at 123 k-points, spin-polarised): 3.1 min on 16 vCPUs (AMD EPYC)"}, {"method": "RPBE", "program": "our DFT code", "values": {"formation energy": -1.06}, "volume_above_measured_percent": 9.7, "magnetic_order": "antiferromagnetic", "vCPU_hours": 5.7, "longest_run": "Our DFT code, RPBE single point (56 atoms, 100 k-points, spin-polarised): 2.2 min on 16 vCPUs (Intel Xeon)"}], "GGAs with dispersion forces": [{"method": "BEEF-vdW", "program": "VASP 6.6.1", "values": {"formation energy": -1.218}, "volume_above_measured_percent": 5.8, "magnetic_order": "antiferromagnetic"}, {"method": "optB88-vdW", "program": "VASP 6.6.1", "values": {"formation energy": -1.349}, "volume_above_measured_percent": 0.1, "magnetic_order": "antiferromagnetic"}, {"method": "PBE+D3", "program": "our DFT code", "caution": "Some of these results are doubtful; see the notes after them.", "values": {"formation energy": -1.208}, "volume_above_measured_percent": 2.0, "magnetic_order": "antiferromagnetic", "vCPU_hours": 4.9, "longest_run": "Our DFT code, PBE+D3 relaxation (56 atoms, 54 k-points, spin-polarised, 9 steps): 3.0 min on 16 vCPUs (Intel Xeon)"}, {"method": "rev-vdW-DF2", "program": "VASP 6.6.1", "values": {"formation energy": -1.278}, "volume_above_measured_percent": -1.2, "magnetic_order": "antiferromagnetic"}, {"method": "revPBE+D3", "program": "our DFT code", "caution": "Some of these results are doubtful; see the notes after them.", "values": {"formation energy": -1.152}, "volume_above_measured_percent": 1.2, "magnetic_order": "antiferromagnetic", "vCPU_hours": 6.2, "longest_run": "Our DFT code, revPBE+D3 relaxation (56 atoms, 75 k-points, spin-polarised, 9 steps): 4.3 min on 16 vCPUs (Intel Xeon)"}, {"method": "rVV10", "program": "VASP 6.6.1", "values": {"formation energy": -1.309}, "volume_above_measured_percent": 1.7, "magnetic_order": "antiferromagnetic"}, {"method": "vdW-DF-cx", "program": "VASP 6.6.1", "values": {"formation energy": -1.232}, "volume_above_measured_percent": -4.7, "magnetic_order": "antiferromagnetic"}, {"method": "vdW-DF2", "program": "VASP 6.6.1", "values": {"formation energy": -1.4}, "volume_above_measured_percent": 11.0, "magnetic_order": "antiferromagnetic"}, {"method": "vdW-DF3-opt2", "program": "VASP 6.6.1", "values": {"formation energy": -1.302}, "volume_above_measured_percent": -2.5, "magnetic_order": "antiferromagnetic"}], "meta-GGAs": [{"method": "LAK", "program": "VASP 6.6.1", "values": {"formation energy": -1.444}, "volume_above_measured_percent": 5.8, "magnetic_order": "antiferromagnetic"}, {"method": "MS2", "program": "VASP 6.6.1", "values": {"formation energy": -1.27}, "volume_above_measured_percent": -11.1, "magnetic_order": "none"}, {"method": "r²SCAN", "program": "our DFT code", "values": {"formation energy": -1.38, "cohesive energy": 4.4}, "volume_above_measured_percent": 1.0, "magnetic_order": "antiferromagnetic", "vCPU_hours": 39, "longest_run": "Our DFT code, r²SCAN single point (28 atoms, 192 k-points, spin-polarised): 31 min on 16 vCPUs (Intel Xeon)"}, {"method": "r²SCAN+D3", "program": "our DFT code", "caution": "Some of these results are doubtful; see the notes after them.", "values": {"formation energy": -1.395}, "volume_above_measured_percent": -0.9, "magnetic_order": "antiferromagnetic, undecided", "vCPU_hours": 34, "longest_run": "Our DFT code, r²SCAN+D3 relaxation (28 atoms, 250 k-points, spin-polarised, 8 steps): 21 min on 32 vCPUs (Intel Xeon)"}, {"method": "r²SCAN+D4", "program": "our DFT code", "values": {"formation energy": -1.416}, "volume_above_measured_percent": -0.7, "magnetic_order": "antiferromagnetic, undecided", "vCPU_hours": 22, "longest_run": "Our DFT code, r²SCAN+D4 relaxation (28 atoms, 250 k-points, spin-polarised, 8 steps): 20 min on 32 vCPUs (AMD EPYC)"}, {"method": "r²SCAN+rVV10", "program": "our DFT code", "values": {"formation energy": -1.416, "cohesive energy": 4.55}, "volume_above_measured_percent": -1.4, "magnetic_order": "antiferromagnetic", "vCPU_hours": 20, "longest_run": "Our DFT code, r²SCAN+rVV10 single point (56 atoms, 24 k-points, spin-polarised, light settings): 29 min on 16 vCPUs (Intel Xeon)"}, {"method": "r²SCAN+rVV10, corrected for spin–orbit coupling", "program": "our DFT code", "structure_from": "r²SCAN+rVV10", "spin_orbit_shift_from": {"formation energy": "r²SCAN+rVV10+SOC in our DFT code"}, "values": {"formation energy": -1.407}, "vCPU_hours": 2.5, "longest_run": "Our DFT code, r²SCAN+rVV10+SOC single point with band energies (28 atoms, 72 k-points, bands at 10 k-points): 9.3 min on 16 vCPUs (Intel Xeon)"}, {"method": "r²SCAN, corrected for spin–orbit coupling", "program": "our DFT code", "structure_from": "r²SCAN", "spin_orbit_shift_from": {"formation energy": "r²SCAN+SOC in our DFT code"}, "values": {"formation energy": -1.371}, "vCPU_hours": 1.2, "longest_run": "Our DFT code, r²SCAN+SOC single point with band energies (28 atoms, 24 k-points, bands at 12 k-points): 4.6 min on 16 vCPUs (Intel Xeon)"}], "functionals with a Hubbard U": [{"method": "PBE+U", "program": "our DFT code", "is_fitted_to_such_measurements": true, "notes": ["The reference energies of O₂, F₂, Cl₂ and each metal with a U, and most values of U, were fitted to measured formation enthalpies, which may have included this crystal's."], "values": {"formation energy": -1.595}, "volume_above_measured_percent": 7.6, "magnetic_order": "antiferromagnetic", "vCPU_hours": 1.6, "longest_run": "Our DFT code, PBE+U search for the lowest filling of the orbitals (28 atoms, 8 k-points, spin-polarised, light settings): 87 s on 4 vCPUs (AMD EPYC)"}, {"method": "r²SCAN+U", "program": "our DFT code", "is_fitted_to_such_measurements": true, "notes": ["The reference energies of O₂, F₂, Cl₂ and each metal with a U, and most values of U, were fitted to measured formation enthalpies, which may have included this crystal's."], "values": {"formation energy": -1.514}, "volume_above_measured_percent": 2.5, "magnetic_order": "antiferromagnetic", "vCPU_hours": 2.5, "longest_run": "Our DFT code, r²SCAN+U search for the lowest filling of the orbitals (28 atoms, 8 k-points, spin-polarised, light settings): 15 min on 4 vCPUs (AMD EPYC)"}, {"method": "r²SCAN+U, corrected for spin–orbit coupling", "program": "our DFT code", "structure_from": "r²SCAN+U", "spin_orbit_shift_from": {"formation energy": "r²SCAN+U+SOC in our DFT code"}, "is_fitted_to_such_measurements": true, "notes": ["The reference energies of O₂, F₂, Cl₂ and each metal with a U, and most values of U, were fitted to measured formation enthalpies, which may have included this crystal's."], "values": {"formation energy": -1.505}, "vCPU_hours": 0.68, "longest_run": "Our DFT code, r²SCAN+U+SOC single point with band energies (28 atoms, 16 k-points, bands at 10 k-points): 2.5 min on 16 vCPUs (AMD EPYC)"}], "hybrid functionals": [{"method": "HSE06", "program": "our DFT code", "values": {"formation energy": -1.38}, "volume_above_measured_percent": 3.0, "magnetic_order": "antiferromagnetic", "vCPU_hours": 51, "longest_run": "Our DFT code, r²SCAN single point (28 atoms, 192 k-points, spin-polarised): 31 min on 16 vCPUs (Intel Xeon)"}, {"method": "HSE06+D3", "program": "our DFT code", "caution": "Some of these results are doubtful; see the notes after them.", "values": {"formation energy": -1.385}, "volume_above_measured_percent": -1.8, "magnetic_order": "antiferromagnetic", "vCPU_hours": 56, "longest_run": "Our DFT code, r²SCAN+rVV10 single point (56 atoms, 24 k-points, spin-polarised, light settings): 29 min on 16 vCPUs (Intel Xeon)"}, {"method": "HSEsol", "program": "our DFT code", "values": {"formation energy": -1.411}, "volume_above_measured_percent": -1.6, "magnetic_order": "antiferromagnetic", "vCPU_hours": 66, "longest_run": "Our DFT code, r²SCAN single point (28 atoms, 192 k-points, spin-polarised): 31 min on 16 vCPUs (Intel Xeon)"}, {"method": "PBE0", "program": "our DFT code", "values": {"formation energy": -1.397}, "volume_above_measured_percent": 2.8, "magnetic_order": "antiferromagnetic", "vCPU_hours": 56, "longest_run": "Our DFT code, r²SCAN single point (28 atoms, 192 k-points, spin-polarised): 31 min on 16 vCPUs (Intel Xeon)"}, {"method": "r²SCAN0", "program": "our DFT code", "values": {"formation energy": -1.54}, "volume_above_measured_percent": 0.4, "magnetic_order": "antiferromagnetic", "vCPU_hours": 49, "longest_run": "Our DFT code, r²SCAN single point (28 atoms, 192 k-points, spin-polarised): 31 min on 16 vCPUs (Intel Xeon)"}, {"method": "r²SCANh", "program": "our DFT code", "values": {"formation energy": -1.445}, "volume_above_measured_percent": 0.9, "magnetic_order": "antiferromagnetic", "vCPU_hours": 52, "longest_run": "Our DFT code, r²SCAN single point (28 atoms, 192 k-points, spin-polarised): 31 min on 16 vCPUs (Intel Xeon)"}, {"method": "HSE06, corrected for spin–orbit coupling", "program": "our DFT code", "structure_from": "HSE06", "spin_orbit_shift_from": {"formation energy": "r²SCAN+SOC in our DFT code"}, "values": {"formation energy": -1.371}, "vCPU_hours": 1.4, "longest_run": "Our DFT code, r²SCAN+SOC single point with band energies (28 atoms, 24 k-points, bands at 11 k-points): 5.2 min on 16 vCPUs (Intel Xeon)"}]}, "without_a_value": [{"methods": ["B3LYP in our DFT code"], "why": "It ran, and gave no value of this that we count. Its report says: Elemental Sb couldn't be calculated in B3LYP, so there is no formation energy."}, {"methods": ["AM05 in VASP"], "why": "It ran, and gave no value of this that we count. Its report says: Elemental O couldn't be calculated in AM05, so there is no formation energy."}, {"methods": ["optB86b-vdW in VASP"], "why": "It ran, and gave no value of this that we count. Its report says: Elemental Fe couldn't be calculated in optB86b-vdW, so there is no formation energy."}, {"methods": ["SCAN in VASP"], "why": "Our set-up doesn't run it."}, {"methods": ["r²SCAN-L in VASP"], "why": "Our set-up doesn't run it."}, {"methods": ["OFR2 in VASP"], "why": "Our set-up doesn't run it."}], "notes_on_the_results": {"notes_on_several_methods": [{"methods": ["PBE", "PBEsol", "revPBE", "RPBE", "BEEF-vdW", "optB88-vdW", "PBE+D3", "rev-vdW-DF2", "revPBE+D3"], "note": "Its relaxed structure has space group Pbam."}, {"methods": ["PBE+D3", "revPBE+D3", "r²SCAN+D3", "HSE06+D3"], "note": "D3's coefficients change steeply with this crystal's size, which may have given it a false cell, energy, modulus or magnetic order."}]}}